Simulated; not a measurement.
{"formula": "Na", "space_group": "Im-3m", "property": "sound speeds, the Debye temperature, and rough estimates of the thermal conductivity", "method": {"name": "Christoffel's equation for sound, starting from the crystal as relaxed in LDA", "program": "dft", "run_in": "LDA", "by_quantity": ["Debye temperature, longitudinal speed of sound, transverse speed of sound: LDA, from the elastic constants"], "in_general": "The elastic constants, from strained cells in the ground state's own method, give the speeds and the Debye temperature. Cahill's model gives the conductivity of a glass, and Slack's formula a rough one for the crystal, with no scattering calculated and the anharmonicity guessed from Poisson's ratio. In our test on 51 measured crystals, with r²SCAN's elastic constants, Slack's was typically off by a factor of 2.6, either way. The ground state's own program gives the stresses. Our own scripts fit the elastic constants to them, and apply the published formulas."}, "structure": {"cell": {"a": 4.053}, "sites": [["Na", "2a", 0, 0, 0]], "relaxed_in": "LDA", "starting_structure": "a measured one from the Crystallography Open Database"}, "values": {"longitudinal_sound_speed_of_a_polycrystal_in_km/s": 3.42, "shear_sound_speed_of_a_polycrystal_in_km/s": 1.66, "Debye_mean_of_the_sound_speeds_in_km/s": 1.73, "highest_sound_speed_in_any_direction_in_km/s": 4.04, "lowest_sound_speed_in_any_direction_in_km/s": 0.85, "acoustic_impedance_of_a_polycrystal_in_MRayl": 3.9, "Debye_temperature_from_the_elastic_constants_in_K": 160, "least_lattice_thermal_conductivity_at_300_K_by_Cahill's_model_in_W/(m_K)": 0.35, "lattice_thermal_conductivity_at_300_K_by_Slack's_formula_in_W/(m_K)": null}, "notes_on_the_results": {"notes": ["Sound, from the elastic constants by the DFT code's LDA: in a polycrystal 3.42 km/s lengthwise and 1.66 in shear, from a bulk modulus of 9.2 GPa, a shear modulus of 3.2 GPa and a density of 1.15 g/cm³. Its acoustic impedance is 3.9 MRayl.", "The three waves' speeds in km/s are 3.00, 2.49 and 2.49 along a. Over all directions they range from 0.85 to 4.04.", "Debye temperature: 160 K, from a mean speed of 1.73 km/s, which is over the single crystal's directions and weights the slowest waves most.", "Cahill's model gives 0.35 W/(m K) at 300 K for the conductivity that its lattice would have as a glass, which is roughly the least that it could have.", "In LDA it is a metal, whose electrons carry and scatter heat, so Slack's estimate is left out."]}, "run_times": {"this_calculation": ["LDA relaxation in a fixed cell for the elastic constants, 2 runs (1 atom, 23×23×23 k-mesh, 1 step): 6 to 7 s each on 4 vCPUs (AMD EPYC)."]}}